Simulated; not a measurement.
{"formula": "NH4Cl", "space_group": "P-43m", "property": "relaxed structure and ground state", "method": {"name": "MS2", "program": "VASP 6.6.1", "in_general": "The crystal is relaxed with density functional theory in VASP, a plane-wave PAW code, using MS2, a meta-GGA functional, with spin. DFT starts from a learned potential's guess (PET-MAD or PET-OMat) where that lies near the starting structure, and from the starting structure too where the guess goes far. A few collinear magnetic orders are tried wherever a moment survives, and the relaxation keeps the starting symmetry unless such an order lowers it. All this is at 0 K, for perfectly ordered crystals, without zero-point energy, spin–orbit coupling, a Hubbard U or long-range dispersion forces. VASP gives the energies, forces and stresses, and our own optimiser moves the atoms and the cell, with the stress corrected for the finite cutoff. In our tests, runs on one structure settled in states up to 0.17 eV per atom apart, and volumes were up to 8% too small.", "caveats": ["At room temperature it is cubic, with its NH₄ ions in two orientations at random. This is the cubic form that it takes when cold, in which they all have the same."]}, "values": {"volume_Å3_per_atom": 9.43, "density_g_per_cm3": 1.57, "formation_energy_eV_per_atom": -0.621, "band_gap_eV": 5.68, "least_direct_gap_eV": 5.68, "magnetic_order": "none"}, "structure": {"cell": {"a": 3.839}, "sites": [["N", "1a", 0, 0, 0], ["H", "4e", 0.1551, 0.1551, 0.1551], ["Cl", "1b", 0.5, 0.5, 0.5]], "relaxed_in": "MS2", "starting_structure": "a calculated one from the Materials Project", "before_relaxation": {"space_group": "P-43m", "cell": {"a": 3.809}, "sites": [["N", "1a", 0, 0, 0], ["H", "4e", 0.1567, 0.1567, 0.1567], ["Cl", "1b", 0.5, 0.5, 0.5]]}}, "notes_on_the_results": {"notes": ["Relaxed NH₄Cl: space group P-43m, 6 atoms in the primitive cell, 9.43 Å³ per atom, 1.57 g/cm³", "Neighbours: N has 4 H at 1.03 Å. H has 1 N at 1.03 Å, and faces 1 Cl at 2.29 Å (N–H···Cl 180°). Cl has 4 H at 2.29 Å.", "The strongest bonds, judged by their lengths, form separate NH₄ groups and single Cl atoms, and the shortest contact between those is H–Cl at 2.29 Å. Between atoms other than H it is N–Cl at 3.32 Å.", "Formation energy: −0.621 eV per atom, from N₂ molecules, H₂ molecules and Cl₂ molecules.", "Magnetism: no moments survive from a start with parallel spins.", "Band gap (MS2): 5.68 eV, direct, at Γ."]}, "run_times": {"this_calculation": ["VASP, MS2 single point (6 atoms, 5×5×5 k-mesh, spin-polarised, light settings): 21 s on 4 vCPUs (Intel Xeon).", "The learned potential PET-OMat, finite-difference Hessian to precondition DFT's relaxation, 2 runs (6 atoms): 10 to 12 s each on 4 vCPUs (AMD EPYC).", "VASP, MS2 relaxation, 2 runs (6 atoms): 30 s (5×5×5 k-mesh, 3 steps) and 62 s (500 k-points, 5 steps) on 4 vCPUs (Intel Xeon).", "VASP, MS2 single point with band energies (6 atoms, 256 k-points, bands at 92 k-points): 52 s on 4 vCPUs (AMD EPYC).", "Together these used 12 vCPU-minutes."]}}